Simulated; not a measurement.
{"formula": "NaNb2O4(PO4)", "space_group": "P2_12_12_1", "property": "spin–orbit splittings at the band edges", "method": {"name": "r²SCAN with spin–orbit coupling", "program": "dft", "known_error": "In our tests on 11 semiconductors with no atom heavier than tellurium, r²SCAN's split-off energies were typically 5% under the measured ones (in Carrier and Wei, arXiv:cond-mat/0403409), while its gaps are usually too narrow, and its spin splittings have had only one test against measurement (Sakano et al., arXiv:1205.3005)."}, "notes": ["The bands, and so the gap, were made self-consistent with spin–orbit coupling, with no atom moved.", "Coordinates of k are in the reciprocal axes of the conventional cell.", "The remaining notes are on the crystal's structure and ground state.", "The gap in r²SCAN is typically 20 to 30% too narrow, by our tests."], "values": {"r²SCAN_gap_without_the_coupling_eV": 2.96, "r²SCAN_gap_with_the_coupling_eV": 2.94, "valence_top_at": "zone-boundary point k = (0, 0.5, 0)", "conduction_bottom_at": "zone-boundary point k = (0, 0, 0.5)", "valence_spin_splitting_meV": 0, "conduction_spin_splitting_meV": 0, "conduction_spin_splitting_coefficient_α_eV_Å": "under 0.05"}, "structure": {"cell": {"a": 5.402, "b": 6.709, "c": 17.94}, "sites": [["Na", "4a", 0.2102, 0.0297, 0.2853], ["Nb", "4a", 0.2449, 0.2648, 0.6258], ["Nb", "4a", 0.2447, 0.9094, 0.4615], ["P", "4a", 0.2305, 0.4499, 0.8137], ["O", "4a", 0.0286, 0.5463, 0.0914], ["O", "4a", 0.0306, 0.0413, 0.6831], ["O", "4a", 0.0362, 0.9028, 0.8938], ["O", "4a", 0.0545, 0.7183, 0.5096], ["O", "4a", 0.0679, 0.3975, 0.3308], ["O", "4a", 0.225, 0.6206, 0.2325], ["O", "4a", 0.2475, 0.2656, 0.8635], ["O", "4a", 0.2498, 0.9048, 0.0402]], "relaxed_in": "r²SCAN", "starting_structure": "a measured one from the Crystallography Open Database"}, "ground_state": {"method": "r²SCAN", "program": "dft", "energy_above_hull_meV_per_atom": 0, "magnetic_order": "none"}, "notes_on_the_results": {"notes": ["Without the coupling, neither edge is a threefold level that lies clear of the other bands, so no split-off energy is given.", "Spins at the valence edge: the band's two branches lie within 1 meV of each other. At the zone-boundary point k = (0, 0.5, 0) the level is fourfold, or nearly, so no one linear coefficient describes it.", "Spins at the conduction edge: the band's two branches lie within 1 meV of each other. Near the zone-boundary point k = (0, 0, 0.5) they have no splitting that is linear in k, or one with a coefficient under 0.05 eV Å.", "The remaining notes are on the crystal's structure and ground state.", "The crystal's relaxation began in space group P2_1 with 48 atoms in the primitive cell, and ended within 0.03 Å of the higher symmetry of space group P2_12_12_1."]}, "run_times": {"this_property": ["r²SCAN+SOC single point with band energies (48 atoms, 16 k-points, with a search for the band edges over many further k-points): 5.1 min on 16 vCPUs (AMD EPYC)."]}}